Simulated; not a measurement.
{"formula": "TiPtGe", "space_group": "F-43m", "property": "point defect", "of": {"defect": "Si on Ge's site"}, "method": {"name": "r²SCAN supercell at one k-point, searched from several starting structures in PBEsol, corrected for its size, and set against HSE06's band edges", "program": "VASP 6.6.1, with our DFT code for the band edges and the permittivity, and pydefect 0.10.1 for the correction", "known_error": "This sort of defect wasn't checked systematically, but donors' levels deeper than 0.1 eV were 0.4 eV from measured ones on average, and anion vacancies' 0.6 eV; formation energies were 0.5 eV off for Schottky and Frenkel pairs, nearly all in halides, and a like calculation of neutral oxygen vacancies was 0.8 eV off."}, "notes": ["An electron that might trap itself beside it wasn't sought. Only the nearest neighbours are listed, so longer bonds may be left out.", "The remaining notes are on the crystal's structure and ground state.", "In an intermetallic compound, boride, carbide or silicide of a transition metal, the gap in r²SCAN can be too wide as well as too narrow.", "With spin–orbit coupling a gap in r²SCAN is usually too narrow, so it needn't be nearer the real one than the gap without."], "structure": {"cell": {"a": 5.948}, "sites": [["Ti", "4a", 0, 0, 0], ["Pt", "4c", 0.25, 0.25, 0.25], ["Ge", "4b", 0.5, 0.5, 0.5]], "relaxed_in": "r²SCAN", "starting_structure": "a calculated one from the Materials Project"}, "values": {"host_band_gap_eV": 1.63, "stable_charges": [0], "transition_levels": [], "formation_energy_with_fermi_level_at_valence_band_top_eV": {"0": 0.01}, "formation_energy_with_fermi_level_in_mid_gap_eV": 0.01, "growth_for_these_energies": {"favours_the_defect": "most", "chemical_potentials_from_elements_at_0_K_eV": {"Si": -0.28, "Ge": 0.0}, "in_equilibrium_with": ["solid TiPtSi from the Materials Project"]}}, "ground_state": {"method": "r²SCAN", "program": "our DFT code", "energy_above_hull_meV_per_atom": 0, "magnetic_order": "none"}, "notes_on_the_results": {"notes": ["Charges from +2 to −2 were calculated, in a supercell of 48 atoms whose images lie 10.3 Å apart. There, at one mean-value k-point, away from Γ, VASP relaxed 13 defect structures with PBEsol, and then, with r²SCAN, the best at each charge that the defect held. A relaxation stops, often at its first step in the second functional, once it is predicted to gain under 4 meV more in the first or 8 meV in the second, and that gain is counted. One that runs out of steps may have up to 50 meV left. The size correction (after Kumagai and Oba) uses a static permittivity of 22.", "Aligned by the mean electrostatic potential, HSE06's valence-band top lies 0.20 eV below r²SCAN's, and its conduction-band bottom 0.33 eV above r²SCAN's, whose gap is 1.09 eV with the supercell's settings. These values leave out spin–orbit coupling, which narrows the ground state's gap by 0.13 eV. Unless it is said below, a deep level stays put while those edges move, so its depth changes by that edge's shift.", "The defect is neutral at every Fermi level, with no level in the gap.", "At a charge of 0, it has 4 Pt at 2.52 Å and 6 Ti at 2.97 Å, where Ge had 4 Pt at 2.58 Å and 6 Ti at 2.97 Å."]}, "run_times": {"this_property": ["Our DFT code, r²SCAN single point (3 atoms, 6×6×6 k-mesh): 4 s on 4 vCPUs (AMD EPYC).", "Our DFT code, HSE06 single point with band energies (3 atoms, 7×7×7 k-mesh, bands at 3 k-points): 24 s on 16 vCPUs (AMD EPYC).", "Our DFT code, r²SCAN single point with band energies (3 atoms, 7×7×7 k-mesh, bands at 4 k-points): 6 s on 4 vCPUs (AMD EPYC).", "Our DFT code, r²SCAN DFPT Γ-point phonons, permittivity and Born charges with their ground state (3 atoms, 7×7×7 k-mesh, further k-points of its own for the field's response): 13 s on 4 vCPUs (AMD EPYC).", "pydefect, finite-size charge corrections, 12 runs: 2 to 3 s each on 4 vCPUs (Intel Xeon), summing to 25 s.", "Its runs, timed or not, include those on the perfect crystal, and any on an element, but not those behind its hull of competing phases."]}}